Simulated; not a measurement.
{"formula": "ZnIn2S4", "space_group": "Fd-3m", "property": "large polarons", "method": {"name": "r²SCAN, by Fröhlich's model and Feynman's solution of it, from the band masses, the Born charges and the vibrations at Γ", "program": "dft", "known_error": "In our tests on six simple semiconductors and halides, the electrons' coupling lay within 20% of the value that follows from measurements in five (listed by Devreese, arXiv:cond-mat/0004497) and was half of it in CuCl (whose measured phonon we took from memory), and holes, edges of d or f bands and compounds of Pb, Bi or Po weren't tested."}, "notes": ["Spin–orbit coupling is left out. Where an edge is made of the levels of In, other than s levels, it can change that carrier's mass severalfold, and the other values change with the mass.", "Masses are in electron masses, at the polar phonons' energy from each band edge, and α is the Fröhlich coupling. The model leaves out short-range forces, which can trap a carrier whatever its α.", "Here k is in the reciprocal vectors of the cell that is given.", "The remaining notes are on the crystal's structure and ground state.", "The gap in r²SCAN is typically 20 to 30% too narrow, by our tests."], "values": {"electron_frohlich_coupling": 0.555, "electron_polaron_binding_meV": 22, "electron_polaron_mass_m_e": 0.17, "hole_frohlich_coupling": null, "hole_polaron_binding_meV": null, "hole_polaron_mass_m_e": null, "mean_longitudinal_polar_phonon_meV": 39}, "structure": {"origin_choice": 2, "cell": {"a": 10.641}, "sites": [["Zn", "8a", 0.125, 0.125, 0.125], ["In", "16d", 0.5, 0.5, 0.5], ["S", "32e", 0.254, 0.254, 0.254]], "relaxed_in": "r²SCAN", "starting_structure": "a calculated one from the Materials Project"}, "ground_state": {"method": "r²SCAN", "program": "dft", "energy_above_hull_meV_per_atom": 0, "magnetic_order": "none"}, "notes_on_the_results": {"notes": ["ε∞ is 6.51 and ε₀ is 13.0, and 1/ε∞ − 1/ε₀, as a mean over directions, is 0.0763. The longitudinal polar modes that screen most lie between 33 and 41 meV.", "Electrons, at Γ: the conductivity mass is 0.15, and α uses ⟨√m⟩² = 0.15. Summed over the polar modes, α is 0.55, and with a mean phonon of 39 meV the length √(ħ/2mω) is 25.5 Å. The polaron is bound by 21.8 meV, and its mass is 0.17.", "Holes, at a point near k = (0.58, 0.58, 0): the conductivity mass is 1.4, and α uses ⟨√m⟩² = 1.5. Summed over the polar modes, α is 1.75, and with a mean phonon of 39 meV the length √(ħ/2mω) is 8.1 Å. The polaron is bound by 69.8 meV, and its mass is 2.3. With the band's anisotropy, the coupling adds to the polaron's mass, to first order, as α = 2.65 would in a round band. By direction and band, the masses run from about 0.42 to 14 or more, so one mass stands for them only roughly. The band is no ellipsoid, and by a rough estimate its warping could change the polaron's mass by over a fifth. None of these numbers for the holes counts as a value, since in some directions their band turns back short of the energy at which its mass is fitted, so that the fitted masses jump from one direction to the next.", "Each band within 0.12 eV of an edge is calculated out to 0.4 Å⁻¹ from it, and interpolated smoothly between the calculated directions. The conductivity mass is from the carriers' mean squared speed in those bands, by Boltzmann's weights. Their kT is set to two fifths of the phonons' energy, so that a parabolic band's current would be carried at that energy.", "For the coupling and the range of masses, a band is taken as a parabola in each direction, which understates α and the polaron's mass where it flattens further out. Where it doesn't reach the phonons' energy, the parabola is fitted where it comes nearest to that, and is rough. In the coupling, a split-off band counts by its Boltzmann factor at 300 K, or is left out if it's over 0.04 eV away and flat in some direction. A polaron's mass is the conductivity mass times the factor that Feynman's whole solution gives for the ellipsoid that best fits its band."]}, "run_times": {"this_property": ["r²SCAN DFPT Γ-point phonons, permittivity and Born charges with their ground state (14 atoms, 4×4×4 k-mesh, 4×4×4 k-mesh for the density and further k-points of its own for the field's response): 37 s on 16 vCPUs (AMD EPYC).", "r²SCAN single point with band energies, 3 runs (14 atoms, 3×3×3 k-mesh): from 6 s (bands at 1 k-point) to 66 s (bands at 169 k-points) on 4 vCPUs, summing to 84 s.", "r²SCAN single point with band energies (14 atoms, 3×3×3 k-mesh, bands at 106 k-points): 8 s on 16 vCPUs (AMD EPYC).", "Together these used 18 vCPU-minutes."]}}